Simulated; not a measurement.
{"formula": "Sb3As", "space_group": "R-3m", "property": "electric field gradients and quadrupole couplings", "method": {"name": "r²SCAN+rVV10", "program": "dft", "known_error": "In our tests on 74 crystals, 83 quadrupole couplings of various elements lay typically 10% from the measured ones, and within 25% four times in five, though small ones can be far off."}, "notes": ["The gradients are for atoms at rest. Vzz is the tensor's principal value of largest size. A coupling is the size of eQVzz/h, for the isotope's tabulated quadrupole moment Q (Stone, IAEA, INDC(NDS)-0833, 2021). A site's number counts its element's sites in the structure's order.", "Spin–orbit coupling is left out, which can move the gradients at and beside Sb. In our tests it moved some heavy elements' by next to nothing, and Bi's in Bi₂Se₃ by over half."], "caution": "Some of these results are doubtful; see the notes after them.", "structure": {"cell": {"a": 4.218, "c": 20.612}, "sites": [["Sb", "3a", 0, 0, 0], ["Sb", "6c", 0, 0, 0.2449], ["As", "3b", 0, 0, 0.5]], "relaxed_in": "r²SCAN+rVV10", "starting_structure": "a calculated one from the Alexandria database"}, "values": {"sites": {"Sb1": {"Vzz_1e21_V_per_m2": 1.6, "asymmetry": 0.0, "isotope": "121Sb", "quadrupole_coupling_size_MHz": 21.0, "highest_NQR_line_MHz": 6.3}, "Sb2": {"Vzz_1e21_V_per_m2": -0.02}, "As": {"Vzz_1e21_V_per_m2": -1.85, "asymmetry": 0.0, "Vzz_axis": "along c", "isotope": "75As", "quadrupole_coupling_size_MHz": 13.9, "highest_NQR_line_MHz": 6.96}}}, "ground_state": {"method": "r²SCAN+rVV10", "program": "dft", "energy_above_hull_meV_per_atom": 73, "magnetic_order": "none"}, "notes_on_the_results": {"notes": ["By Löwdin's projections, As's p orbital along the axis of Vzz holds 1.16 electrons, and the two across it 1.13 each on average. These counts move charge from anions to cations, so they compare only between sites with like neighbours, and to about 0.03 electron. In our tests an imbalance of under 0.2 electron followed the gradient poorly.", "At Sb1 and Sb2, a coarser mesh of k-points may change the gradient by up to a quarter, or by 0.04 × 10²¹ V/m² where it is small.", "At Sb2 the asymmetry comes out as 0.00, and 121Sb's coupling and highest NQR line as 0.252 and 0.076 MHz. Only Vzz is given as a value, and it shows only that the gradient is near zero, since in a metal so small a one may be mostly the k-mesh's noise.", "The remaining notes are on the crystal's structure and ground state.", "Another structure of this formula, one from Alexandria in space group Pmm2, lies 38 meV per atom below the crystal."]}, "run_times": {"this_property": ["r²SCAN+rVV10 single point with electric field gradients, 2 runs (4 atoms): 11 s (4,000 k-points) and 26 s (10,584 k-points) on 16 vCPUs (Intel Xeon).", "r²SCAN+rVV10 single point (4 atoms, 2,048 k-points): 40 s on 4 vCPUs (Intel Xeon).", "Together these used 13 vCPU-minutes."]}}